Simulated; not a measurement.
{"material": "amorphous SiO₂/largely crystalline HfO₂ with an oxide layer of 75% Ge and 25% Dy", "family": "dipole layers between amorphous silica and largely crystalline hafnia", "design": {"dopant": "Dy", "codopant": "Ge", "share": 75}, "added_cations_1e14_per_cm2": {"Dy": 1.81, "Ge": 5.44}, "method": "Learned potentials made this structure. NEP89 quenched the two films, and PET-MAD relaxed them, and then, with every mass set to 25 u, melted the middle of the stack at 5000 K, held it at 3200 K for 4.5 ps, cooled it to 1400 K in 9 ps and then to 100 K, and relaxed it. r²SCAN in our DFT code at 500 eV (PAW, Γ point, dipole correction) then relaxed it for up to 12 steps, towards 0.12 eV/Å. Atoms tagged 0 stayed where the potentials put them, and those tagged 2 moved as one body. The undoped stacks' and crystalline oxides' values were calculated beforehand in our DFT code, with the same PAW files. A threshold shift is the vacuum step of a blank, which is the same stack with a layer of HfO₂, less this stack's. The learned potential is poor for open 4f shells, so it melted Y in place of Dy, and only the DFT relaxation tells the two apart. There Dy is trivalent, with its 4f electrons held in the core, so their levels are left out of the gap.", "check_against_measurements": "This method missed its check: for six elements, differences between mean shifts were 0.32 V off, where 0.25 was allowed and predicting no change gives 0.44. That supports a large change's direction, and not its size. The other quantities are unchecked. Measured with Dy alone, in other stacks: about −0.25 V from a 1 nm cap, of which an unknown share reached the interface (Van Elshocht et al., Journal of Vacuum Science and Technology B 27, 209, 2009). No measured shift was compared for Ge.", "limits": "There is no silicon channel, gate metal or fixed charge, and the layer was put at the interface by hand. The potentials have no explicit long-range electrostatics. PET-MAD's energies favour large dipoles more than r²SCAN's do, so it probably exaggerates differences between layers. The slab's free faces can set its gap. The melt's height is fixed by an assumed volume for each oxide, which the added thickness mostly repeats.", "note": "This is one small glass. Its step scatters from glass to glass by 0.6 to 1.2 V, depending on the layer, so only the mean of many is a prediction. A state's shares are as our DFT code divides it among the atoms, and another division would give other shares.", "caution": "Some of these results are doubtful; see the notes after them.", "zero_of_the_shifts": "The blank only adds HfO₂ to HfO₂, which should shift nothing, yet its vacuum step lies 0.26 ± 0.05 V from that of the stack with no layer, for an unknown cause. So the zero of these shifts is unsure by about that much, and those from the blank were mostly more negative than the measured ones. This layer's mean shift is negative from the blank and positive from the stack with no layer, so the calculation doesn't show which way it moves a threshold.", "threshold_shift_of_all_cells_V": {"mean": -0.14, "standard_error": 0.072, "cells": 127, "mean_from_the_stack_with_no_layer": 0.128}, "r2SCAN": {"vacuum_step_hafnia_less_silica_eV": -1.632, "slab_gap_eV": 3.918, "highest_filled_state_shares": {"O": 0.95, "Si": 0.0, "Hf": 0.04, "Dy": 0.0, "Ge": 0.0}, "lowest_empty_state_shares": {"O": 0.58, "Si": 0.03, "Hf": 0.1, "Dy": 0.02, "Ge": 0.27}, "threshold_shift_V": -0.753, "largest_force_left_eV_per_angstrom": 0.112, "dopants": {"Dy": {"effective_coordination_number": 4.49, "oxygen_bond_angstrom": 2.218, "share_of_its_oxygens_on_Si": 0.7, "share_of_its_oxygens_on_Hf": 0.4}, "Ge": {"effective_coordination_number": 4.21, "oxygen_bond_angstrom": 1.783, "share_of_its_oxygens_on_Si": 0.3, "share_of_its_oxygens_on_Hf": 0.61}}, "Si_O_Si_bridges": 40, "oxygens_on_one_Si": 16, "O_O_bonds": 0}, "structure_from_the_learned_potentials": {"cell_angstrom": [10.5, 10.5, 29.0], "elements": "O Si Si Si O O O Si O O O Si Si O Si O Si Si Si O Si O O Si O O O Si Si O O O O O Si O O Si O O Si O O O O Si O O Si O O O O Si O Si O O O Si Si O O Si O O O O O O O O Hf O O Hf O O O O Hf O O Hf Hf O Hf O O O Hf O Hf O O O O O Hf O Hf O O O Hf O O Hf O O Hf Hf O O Hf O O O O Hf Hf O O O O Hf O Hf O O Hf O O O Hf O O O Hf O Hf O O Hf Dy Ge O O O O O O O Dy Ge O O O O Ge Ge O Ge O O O Ge", "tags": "11100011111001000110111001011001110001011000001100101011000001110010000121212211121221122211111221212111221211112122221122111122221211222222112111111111111111111111111", "positions_angstrom": [[2.773, 4.983, 11.853], [4.132, 4.187, 11.387], [6.387, 7.373, 9.121], [1.159, 3.825, 5.928], [6.919, 7.622, 5.943], [6.469, 1.469, 6.165], [10.126, 4.246, 9.915], [9.065, 3.669, 11.029], [6.667, 9.18, 12.904], [7.312, 0.27, 10.996], [2.759, 8.404, 10.678], [8.874, 3.632, 6.253], [10.361, 4.846, 8.428], [0.802, 2.188, 16.158], [3.841, 4.795, 5.731], [1.033, 4.197, 7.514], [7.846, 0.888, 6.842], [8.142, 1.138, 9.92], [4.035, 9.248, 10.058], [4.77, 3.497, 5.332], [6.891, 5.767, 11.721], [9.712, 0.841, 9.984], [2.483, 9.635, 12.875], [8.081, 8.376, 6.827], [1.217, 0.791, 8.164], [8.215, 4.842, 11.804], [1.856, 8.238, 7.345], [8.223, 1.028, 16.015], [0.435, 0.025, 9.345], [8.982, 2.022, 6.546], [10.392, 9.069, 8.797], [5.498, 4.944, 11.675], [5.264, 8.229, 9.866], [6.852, 6.667, 13.05], [2.26, 1.358, 7.062], [3.602, 4.779, 7.33], [3.718, 9.927, 8.555], [6.089, 10.422, 12.02], [2.317, 4.683, 5.139], [7.982, 2.719, 10.249], [2.74, 9.198, 14.393], [7.567, 8.204, 8.386], [1.594, 2.268, 5.913], [10.159, 4.002, 5.301], [4.715, 6.122, 5.41], [6.066, 3.047, 6.216], [0.827, 5.452, 13.66], [4.706, 10.281, 11.146], [0.318, 7.854, 7.821], [0.245, 6.421, 8.594], [1.407, 10.445, 10.624], [8.157, 9.908, 6.286], [1.222, 5.582, 16.112], [4.162, 3.597, 8.273], [9.789, 2.972, 12.267], [0.874, 6.601, 14.896], [7.372, 3.883, 5.691], [3.384, 2.216, 7.874], [7.768, 0.681, 8.428], [3.17, 9.232, 7.178], [5.41, 7.195, 6.42], [4.018, 3.857, 9.834], [7.067, 6.487, 10.274], [1.586, 9.173, 11.618], [5.585, 6.609, 7.935], [2.811, 0.039, 6.285], [3.982, 2.905, 12.398], [9.612, 7.793, 6.7], [8.996, 4.578, 7.576], [4.389, 8.449, 6.488], [5.712, 3.369, 7.787], [0.168, 8.639, 12.205], [4.32, 0.014, 23.432], [5.303, 4.585, 16.933], [5.792, 0.015, 22.047], [2.687, 0.063, 19.624], [3.027, 8.771, 23.805], [8.312, 7.013, 21.853], [4.323, 9.133, 14.6], [7.082, 8.477, 20.226], [8.762, 3.494, 19.717], [8.315, 3.514, 21.854], [7.151, 1.669, 20.13], [4.32, 3.514, 23.435], [6.904, 5.267, 22.339], [8.54, 10.43, 14.922], [0.847, 5.334, 18.259], [5.787, 7.015, 22.045], [0.221, 1.764, 23.855], [0.22, 8.765, 23.858], [3.189, 3.666, 19.747], [10.342, 3.437, 18.199], [5.947, 1.647, 18.467], [4.2, 0.837, 18.559], [1.843, 5.312, 20.127], [3.066, 0.015, 21.847], [5.468, 8.763, 23.86], [1.886, 8.711, 20.202], [9.572, 3.514, 23.436], [7.506, 6.57, 17.978], [1.653, 5.268, 22.333], [2.154, 1.926, 20.242], [9.719, 1.603, 19.695], [8.598, 2.513, 15.439], [1.657, 1.766, 22.332], [0.536, 7.017, 22.042], [7.292, 5.237, 20.251], [6.907, 1.764, 22.34], [1.289, 0.42, 18.23], [9.523, 8.804, 19.595], [5.932, 5.238, 18.791], [8.698, 6.985, 19.634], [5.792, 3.515, 22.048], [9.896, 7.264, 14.992], [1.656, 8.767, 22.331], [0.541, 0.016, 22.042], [0.218, 5.266, 23.858], [5.465, 5.266, 23.861], [4.288, 9.079, 19.838], [6.978, 3.727, 16.069], [9.57, 7.015, 23.435], [8.318, 0.008, 21.855], [2.558, 4.088, 17.877], [9.789, 5.277, 19.771], [4.715, 6.669, 15.477], [8.528, 10.458, 19.686], [3.064, 3.517, 21.851], [9.574, 0.012, 23.434], [8.278, 5.267, 23.809], [8.281, 1.767, 23.81], [5.848, 7.813, 14.435], [3.024, 5.27, 23.804], [5.123, 7.238, 18.46], [4.349, 5.455, 20.011], [6.905, 8.765, 22.338], [3.06, 7.024, 21.849], [0.539, 3.517, 22.043], [3.028, 1.767, 23.804], [4.317, 7.016, 23.433], [5.468, 1.764, 23.861], [3.259, 7.202, 19.726], [9.903, 6.778, 17.683], [8.278, 8.764, 23.811], [3.477, 5.489, 16.431], [9.929, 3.637, 14.233], [0.165, 1.681, 17.875], [1.504, 2.735, 13.766], [3.834, 1.783, 15.056], [2.504, 6.695, 17.947], [7.52, 7.891, 15.545], [5.072, 3.282, 19.223], [6.748, 10.118, 18.404], [7.427, 3.574, 18.17], [8.886, 8.797, 13.584], [5.804, 8.759, 19.045], [6.687, 1.549, 16.517], [8.391, 5.12, 15.67], [3.314, 4.503, 14.72], [5.909, 1.103, 13.107], [8.588, 6.736, 16.432], [2.263, 4.342, 13.39], [1.92, 10.359, 15.225], [4.921, 2.338, 13.779], [6.03, 3.509, 14.377], [2.018, 7.733, 14.72], [9.078, 0.806, 17.433], [2.086, 1.601, 15.118]]}, "structure_after_r2SCAN": {"cell_angstrom": [10.5, 10.5, 29.0], "elements": "O Si Si Si O O O Si O O O Si Si O Si O Si Si Si O Si O O Si O O O Si Si O O O O O Si O O Si O O Si O O O O Si O O Si O O O O Si O Si O O O Si Si O O Si O O O O O O O O Hf O O Hf O O O O Hf O O Hf Hf O Hf O O O Hf O Hf O O O O O Hf O Hf O O O Hf O O Hf O O Hf Hf O O Hf O O O O Hf Hf O O O O Hf O Hf O O Hf O O O Hf O O O Hf O Hf O O Hf Dy Ge O O O O O O O Dy Ge O O O O Ge Ge O Ge O O O Ge", "tags": "11100011111001000110111001011001110001011000001100101011000001110010000121212211121221122211111221212111221211112122221122111122221211222222112111111111111111111111111", "positions_angstrom": [[3.208, 5.097, 11.822], [4.366, 4.065, 11.315], [6.413, 7.354, 9.112], [1.159, 3.825, 5.928], [6.919, 7.622, 5.943], [6.469, 1.469, 6.165], [10.23, 4.246, 9.913], [9.195, 3.695, 11.045], [7.0, 9.165, 12.79], [7.407, 0.356, 10.972], [2.904, 8.478, 10.776], [8.874, 3.632, 6.253], [10.361, 4.846, 8.428], [1.177, 2.353, 16.088], [3.841, 4.795, 5.731], [1.033, 4.197, 7.514], [7.846, 0.888, 6.842], [8.202, 1.208, 9.884], [4.139, 9.291, 10.06], [4.77, 3.497, 5.332], [6.991, 5.659, 11.626], [9.761, 0.887, 9.949], [2.464, 9.972, 12.844], [8.081, 8.376, 6.827], [1.217, 0.791, 8.164], [8.431, 4.94, 11.821], [1.856, 8.238, 7.345], [8.638, 1.214, 15.945], [0.445, 0.021, 9.322], [8.982, 2.022, 6.546], [10.392, 9.069, 8.797], [5.875, 4.538, 11.358], [5.319, 8.225, 9.867], [6.558, 6.492, 12.927], [2.26, 1.358, 7.062], [3.602, 4.779, 7.33], [3.718, 9.927, 8.555], [6.258, 10.413, 12.012], [2.317, 4.683, 5.139], [8.082, 2.784, 10.258], [3.032, 9.417, 14.234], [7.567, 8.204, 8.386], [1.594, 2.268, 5.913], [10.159, 4.002, 5.301], [4.715, 6.122, 5.41], [6.066, 3.047, 6.216], [1.197, 5.667, 13.548], [4.863, 10.297, 11.147], [0.318, 7.854, 7.821], [0.245, 6.421, 8.594], [1.457, 10.465, 10.556], [8.157, 9.908, 6.286], [1.652, 5.772, 15.98], [4.162, 3.597, 8.273], [9.955, 2.985, 12.254], [1.251, 6.802, 14.787], [7.372, 3.883, 5.691], [3.384, 2.216, 7.874], [7.768, 0.681, 8.428], [3.17, 9.232, 7.178], [5.41, 7.195, 6.42], [3.96, 3.76, 9.821], [7.133, 6.464, 10.232], [1.706, 9.273, 11.605], [5.585, 6.609, 7.935], [2.811, 0.039, 6.285], [4.231, 2.835, 12.371], [9.612, 7.793, 6.7], [8.996, 4.578, 7.576], [4.389, 8.449, 6.488], [5.712, 3.369, 7.787], [0.352, 8.617, 12.168], [4.852, 0.209, 23.275], [5.773, 4.822, 16.74], [6.325, 0.21, 21.89], [3.158, 0.25, 19.474], [3.56, 8.967, 23.647], [8.845, 7.209, 21.695], [4.613, 9.253, 14.135], [7.578, 8.682, 20.068], [9.229, 3.707, 19.564], [8.848, 3.71, 21.697], [7.634, 1.861, 19.974], [4.852, 3.71, 23.277], [7.437, 5.463, 22.181], [8.929, 10.581, 14.891], [1.291, 5.538, 18.138], [6.32, 7.211, 21.888], [0.753, 1.959, 23.698], [0.753, 8.961, 23.7], [3.664, 3.855, 19.592], [10.799, 3.643, 18.094], [6.403, 1.822, 18.334], [4.662, 1.02, 18.41], [2.328, 5.491, 19.991], [3.599, 0.211, 21.689], [6.0, 8.959, 23.703], [2.386, 8.897, 20.058], [10.104, 3.71, 23.278], [7.939, 6.78, 17.789], [2.186, 5.464, 22.176], [2.643, 2.114, 20.092], [10.206, 1.807, 19.586], [9.042, 2.673, 15.358], [2.19, 1.962, 22.174], [1.068, 7.213, 21.885], [7.779, 5.437, 20.079], [7.44, 1.96, 22.183], [1.729, 0.597, 18.116], [10.008, 8.997, 19.417], [6.405, 5.415, 18.63], [9.171, 7.188, 19.454], [6.324, 3.711, 21.89], [10.272, 7.45, 14.914], [2.189, 8.962, 22.173], [1.074, 0.212, 21.884], [0.751, 5.461, 23.7], [5.998, 5.461, 23.703], [4.773, 9.285, 19.684], [7.386, 3.889, 15.904], [10.102, 7.211, 23.277], [8.85, 0.204, 21.697], [3.004, 4.284, 17.735], [10.263, 5.495, 19.647], [5.013, 7.142, 15.695], [9.017, 10.647, 19.52], [3.597, 3.712, 21.693], [10.107, 0.208, 23.276], [8.811, 5.463, 23.651], [8.813, 1.962, 23.652], [6.085, 7.876, 14.272], [3.557, 5.466, 23.647], [5.61, 7.407, 18.396], [4.825, 5.618, 19.856], [7.438, 8.96, 22.18], [3.593, 7.22, 21.691], [1.072, 3.713, 21.885], [3.561, 1.963, 23.646], [4.849, 7.212, 23.276], [6.001, 1.96, 23.703], [3.759, 7.388, 19.585], [10.316, 6.934, 17.527], [8.811, 8.96, 23.653], [3.896, 5.709, 16.352], [10.302, 3.823, 14.122], [0.604, 1.872, 17.801], [1.9, 3.01, 13.779], [4.217, 2.114, 15.108], [2.914, 6.904, 17.846], [7.875, 7.926, 15.246], [5.538, 3.475, 19.038], [7.224, 10.297, 18.233], [7.892, 3.768, 17.997], [9.174, 8.975, 13.545], [6.286, 8.954, 18.897], [7.095, 1.726, 16.383], [8.814, 5.264, 15.488], [3.841, 4.901, 14.547], [6.123, 1.021, 13.181], [8.993, 6.887, 16.254], [2.655, 4.595, 13.375], [2.452, 10.56, 15.254], [5.276, 2.41, 13.723], [6.462, 3.56, 14.205], [2.356, 7.949, 14.581], [9.49, 1.005, 17.364], [2.495, 1.804, 15.097]]}, "notes_on_the_results": {"known_limit": "Where our DFT code holds a lanthanide's 4f shell in the core, it uses pslibrary's PAW files with an added f projector. That projector was set by agreement with VASP, so a repeat in VASP isn't wholly independent. "}, "run_times": ["melt and quench of 2 cells with the learned potential PET-MAD, 64 runs (167 atoms): 2,056 to 4,812 s each on 4 vCPUs (AMD EPYC, Intel Xeon).", "r²SCAN relaxation in our DFT code, 127 runs (167 atoms): 103 to 2,742 s each on 16 vCPUs (AMD EPYC, Intel Xeon).", "HSE06 single point in our DFT code, 4 runs (167 atoms): 572 to 2,752 s each on 16 vCPUs (AMD EPYC, Intel Xeon)."]}